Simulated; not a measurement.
{"formula": "Ba2Ag5AmS6", "space_group": "C2/m", "property": "Bader charges", "method": {"name": "r²SCAN, with Bader's analysis of the density", "program": "our DFT code", "known_error": "In our tests on over 100 crystals, our DFT code's and VASP's mean charges of an element differed by 0.01 e in the median, and by about 0.3 e at most, in perchlorates, where our DFT code's match a calculation with all the electrons."}, "notes": ["Sites are numbered by element in the order of the structure's list, and are given only where an element's atoms differ by 0.05 e or more.", "A Bader charge is not an oxidation state: in a salt it's usually smaller, and in an alloy it also counts how the atoms share the space.", "Our own script averages the atoms' charges, and gives any maximum of the density on a bond between two like atoms of a non-metal or metalloid to those atoms.", "Electrons between the atoms, as in an electride, count as an atom's unless the density has a maximum there.", "The values leave out spin–orbit coupling.", "The remaining notes are on the crystal's structure and ground state.", "Nearly all the compounds of Am from which the hull is built are copies of like elements' compounds, so a missing competing phase is likelier than usual.", "A partly filled 5f shell has several states in r²SCAN, and a calculation can end in one that is up to 0.1 eV per atom above the lowest, with another gap and another ranking of the magnetic orders. In our tests against measurement, r²SCAN bound trivalent americium too weakly, by about 0.8 eV for each Am atom, and tetravalent by 0.4. So it can make americium divalent where it really isn't.", "The ground state's moments on americium are the spins alone, without the orbital moments that spin–orbit coupling brings. In trivalent americium, the usual kind, the orbital moment cancels the spin, so americium may really have no moment.", "r²SCAN puts the filled 5f levels of americium too high and the empty ones too low, which can close a gap, and then makes its magnetic order unreliable.", "r²SCAN can give a metal moments that are too large, or that the real one lacks, and can choose the wrong order."], "caution": "The crystal's structure or ground state is in some doubt; see the notes after the results.", "structure": {"cell": {"a": 13.995, "b": 4.229, "c": 11.181, "beta": 94.63}, "sites": [["Ag", "2a", 0, 0, 0], ["Ag", "4i", 0.0192, 0, 0.2542], ["Ag", "4i", 0.3556, 0, 0.0389], ["Ba", "4i", 0.2525, 0, 0.705], ["Am", "2d", 0, 0.5, 0.5], ["S", "4i", 0.1279, 0, 0.452], ["S", "4i", 0.1581, 0, 0.1], ["S", "4i", 0.4131, 0, 0.263]], "relaxed_in": "r²SCAN", "starting_structure": "a guess, made by putting other elements into another crystal's structure, with its cell estimated from like compounds, by learned potentials and a fit to DFT's volumes"}, "values": {"mean_charges_e": {"Ag": 0.34, "Ba": 1.49, "Am": 1.74, "S": -1.07}, "charges_of_unlike_sites_e": {"Ag1": 0.29, "Ag2": 0.32, "Ag3": 0.38, "S1": -1.24, "S2": -0.92, "S3": -1.06}, "mean_basin_volumes_Å3": {"Ag": 20.1, "Ba": 26.2, "Am": 20.1, "S": 26.1}}, "ground_state": {"method": "r²SCAN", "program": "our DFT code", "energy_above_hull_meV_per_atom": 0, "magnetic_order": "ferromagnetic", "kind_of_order_is_decided_in_this_method": false}, "notes_on_the_results": {"notes": ["The remaining notes are on the crystal's structure and ground state.", "The magnetic order is undecided, since the lowest states are too close to rank with confidence.", "The ground state's bands, in r²SCAN, touch or overlap only slightly, and that functional can close a real gap.", "Spin–orbit coupling takes the ground state's density of states at the Fermi level from 0.15 to 0.18 per eV per atom."]}, "run_times": {"this_property": ["Our DFT code, r²SCAN single point with Bader charges (14 atoms, 320 k-points, spin-polarised): 2.2 min on 16 vCPUs (Intel Xeon)."]}}